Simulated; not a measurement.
{"formula": "Mg4TeSe3", "space_group": "R3m", "property": "lattice thermal conductivity", "of": {"temperature_K": 600}, "method": {"name": "the phonons' Boltzmann equation with three-phonon, four-phonon and isotope scattering, and wave-like tunnelling between branches, on forces from r²SCAN+rVV10", "program": "The DFT code, phono3py 4.13 and FourPhonon 1.3, with our own scripts for the force constants", "known_error": "In our tests near 300 K, some in PBEsol, crystals that were too anharmonic for this method or had imaginary modes came out at 0.3 to 4 times the measured value."}, "notes": ["Te and Se are ordered here on sites with like surroundings, over which a real sample may mix them at random. The conductivity is the ordered model's. Scattering by disorder is left out, so the disordered alloy's may be several times lower, above all where it mixes unlike masses.", "An element's sites are numbered in the order in which the structure lists them.", "Wavevectors q are in the reciprocal axes of the conventional cell.", "The values leave out spin–orbit coupling.", "The remaining notes are on the crystal's structure and ground state.", "The gap in r²SCAN+rVV10 is typically 20 to 30% too narrow, by our tests.", "With spin–orbit coupling a gap in r²SCAN+rVV10 is usually too narrow, so it needn't be nearer the real one than the gap without."], "caution": "Some of these results are doubtful; see the notes after them.", "structure": {"cell": {"a": 4.278, "c": 42.023}, "sites": [["Mg", "3a", 0, 0, 0], ["Mg", "3a", 0, 0, 0.2403], ["Mg", "3a", 0, 0, 0.4936], ["Mg", "3a", 0, 0, 0.7467], ["Te", "3a", 0, 0, 0.3065], ["Se", "3a", 0, 0, 0.0611], ["Se", "3a", 0, 0, 0.5547], ["Se", "3a", 0, 0, 0.8078]], "relaxed_in": "r²SCAN+rVV10", "starting_structure": "a calculated one, made by putting other elements into a structure from the Materials Project or the Crystallography Open Database and relaxing it with the learned potential PET-OMat"}, "values": {"conductivity_W_per_m_K": null}, "ground_state": {"method": "r²SCAN+rVV10", "program": "dft", "energy_above_hull_meV_per_atom": 37, "magnetic_order": "none"}, "notes_on_the_results": {"notes": ["The conductivity isn't settled, since in displacements as large as thermal motion's at 600 K the cubic forces are 30.8% of the harmonic ones, and we trust force constants of the lattice at rest only up to 30%. Its phonons' widths are on average 2.2% of their frequencies. The fitted force constants give no imaginary phonon.", "The solution itself came to 4.99 W/(m K), as a mean over directions. That and the figures below may be far off, and count as no values. In our tests, crystals that were too anharmonic mostly came out at 0.4 to 0.9 times their measured conductivities, but CuI at 4 times. The force constants were fitted to the forces in 170 randomly displaced supercells, with Born charges found by perturbation theory with r²SCAN.", "By direction, the solution came to 5.62 W/(m K) in the plane of a and b, and 3.73 along c.", "The heat capacity is 1.46 MJ/(m³ K). In displacements as large as classical thermal motion's, the cubic forces are 31% of the harmonic ones. The strongest bonds set that figure, which says little of a loosely held atom. Over all the modes, most of which carry little heat, the phonons' widths are on average 2.2% of their frequencies, and would be 1.0% without four-phonon scattering. Four-phonon collisions make 29% of the scattering of those that carry the heat.", "Half of the heat is carried by phonons below 50 cm⁻¹, and nine tenths below 98, in a spectrum that reaches 339 and whose widest gap runs from 162 to 243. Half is carried by free paths of over 27 nm, in modes that hold 2.7% of the heat capacity. Half is carried by phonons that are faster than 2.2 km/s, and half by those that live longer than 11 ps. These medians follow whichever modes still carry the heat, so more scattering can raise them.", "By frequency, in steps of 20 cm⁻¹ from zero, the shares of the heat are 13, 27, 18, 17, 15, 4 and 3%, with 2% above 140. By branch, counted from the lowest at each wavevector, the first 6 carry 16, 20, 15, 8, 7 and 6%, and the other 18 together 29%.", "These are the 8 modes with the largest shares of the heat on this mesh of 1,521 wavevectors, each with its number of equivalent wavevectors, its frequency, speed and lifetime, and their joint share: branch 3 at q = (0, 0, 1/3), ×2, 13 cm⁻¹, 4.9 km/s, 300 ps, 2.5%; branch 3 at q = (1/13, 0, 0), ×6, 32 cm⁻¹, 4.5 km/s, 32 ps, 2.2%; branch 2 at q = (1/13, 0, 0), ×6, 16 cm⁻¹, 2.3 km/s, 110 ps, 2.0%; branch 3 at q = (0, 1/13, 1/3), ×6, 31 cm⁻¹, 4.1 km/s, 39 ps, 2.0%; branch 2 at q = (0, 1/13, 1/3), ×6, 18 cm⁻¹, 2.4 km/s, 100 ps, 1.7%; branch 2 at q = (1/13, 0, 2/3), ×6, 21 cm⁻¹, 3.2 km/s, 62 ps, 1.4%; branch 1 at q = (0, 1/13, 1/3), ×6, 17 cm⁻¹, 2.4 km/s, 85 ps, 1.4%; branch 1 at q = (1/13, 0, 0), ×6, 14 cm⁻¹, 2.2 km/s, 72 ps, 1.2%. The modes nearest Γ also stand for the longer waves that the mesh misses, so their shares, and those of the lowest frequencies, depend on the mesh. The four-phonon rates are sampled at random, so the lifetime and share of a mode that is scattered mostly that way can be far off.", "It would be 48% higher without four-phonon scattering, 3% higher with one isotope of each element, and 2% lower by relaxation times, which treat every collision as resisting the flow. Tunnelling between modes gives 3% of it, or 0.14 W/(m K), which is left out of the shares of the heat above. Our own correction for the longest sound waves, which phono3py's mesh samples poorly, gives 5% of the conductivity. In grains of 100 nm, whose walls scatter every phonon, it is 3.44 W/(m K), or 69% as much. Of the heat in those grains, tunnelling aside, half is carried below 64 cm⁻¹ and nine tenths below 109, and the lowest three branches carry 38%. With the bulk crystal's tunnelling, the conductivity within such a grain is 4.07 W/(m K) along a, 4.07 along b and 2.18 along c. Tunnelling isn't calculated again for the mean values without four-phonon scattering, with one isotope of each element and in grains, but is held at 0.14 W/(m K).", "By the fitted force constants, the lowest optical mode at Γ is 35 cm⁻¹, moving the atoms mostly perpendicular to c, with 49% of its kinetic energy on Te, 32% on Se (16% on Se3 and 15% on Se2) and 19% on Mg; and the lowest mode of the waves that double the cell, at q = (0, 0, 3/2), is 21 cm⁻¹, moving the atoms mostly perpendicular to c, with 46% of its kinetic energy on Se (27% on Se1 and 17% on Se3), 33% on Te and 20% on Mg. Under 40 cm⁻¹ the fit can be off by tens of cm⁻¹, and can hide a weak instability.", "A separate calculation of its harmonic spectrum, by frozen waves, found no imaginary mode at its own wavevectors."]}, "run_times": {"this_property": ["Drawing of randomly displaced supercells: 1 s on 4 vCPUs (Intel Xeon).", "r²SCAN+rVV10 single point, 174 runs: from 8 s (40 atoms, 4 k-points) to 31 s (40 atoms, 24 k-points) on 16 vCPUs (AMD EPYC), summing to 38 min.", "r²SCAN DFPT permittivity and Born charges with their ground state (8 atoms, 100 k-points, further k-points of its own for the field's response): 15 s on 16 vCPUs (AMD EPYC).", "phono3py and FourPhonon, phonon Boltzmann transport with three-phonon scattering and randomly sampled four-phonon processes, after a fit of force constants to given forces (8 atoms, 1,521 three-phonon q-points): 2.6 min on 16 vCPUs (Intel Xeon).", "Together these used 11 vCPU-hours."]}}